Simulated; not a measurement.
{"film": "amorphous In–Ta oxide (In:Ta = 5:1)", "defect": "one added H", "series": "Added H atoms in amorphous In–Ta oxide (In:Ta = 5:1), from site to site", "method": "Plane-wave PAW DFT in our DFT code, at the one k-point (¼, ¼, ¼) and at the film's own fixed lattice. r²SCAN found the structures, with the middle of a smooth cutoff at 330 eV in the searches and then at 540 eV. HSE06, DD-PBE0 and HISS are single points at those structures, at 510 eV. DD-PBE0 has 1/ε∞ = 0.243 of exact exchange, by the film's calculated ε∞, and HISS is a double range-separated hybrid. An even number of electrons was relaxed without spin, and then tested for a lower magnetic state in r²SCAN, but in the hybrids' single points only at saddles with a narrow gap, and where Ta has about a fifth or more of r²SCAN's highest filled level. \"HSE06, relaxed\" is no single point, but has each structure converged again in HSE06. At each charge DFT relaxed starting structures about the site, and for a full shell that stayed there a learned potential proposed more. The lowest form at the site was taken, which needn't be the lowest in the cell. Where hops were searched, it then settled, step by step, into any lower minimum that it reaches with its electrons kept, either over less than 0.2 eV or, if that minimum is no hop away, by a way no higher than its lowest hop. Values are for the settled form unless they say otherwise. No search was made for single electrons on one or two Ta ions, which r²SCAN may not hold. H was searched throughout one sphere, of radius 3.5 Å about an O, so its forms lie at different places. At +1 it's a hydroxyl. At −1 it was searched as H⁻ on metal, and separately as a hydroxyl beside two electrons that metals trap within 4.2 Å of the H, and a level takes the lower of those in each method unless it says otherwise. That second search mostly began by drawing two metals together as the O between them made way, or by making room for a lone pair on any Sn, Sb or Ge. It had no learned potential, hops or settling, so how fast its form arises is unknown, and charge 0 wasn't started from it. A hop moves an O or H by over 1.5 Å to another site, or changes what an H is bonded to. It keeps any trapped electrons at every minimum and saddle on its way, and in r²SCAN has a barrier back of at least 0.15 eV. Its barrier is r²SCAN's highest saddle over the start, with no zero-point energy or correction for images. Where it has several, those within 0.1 eV of that one were tested too, and some lower ones, as where its prefactor is large. Its rate adds the waiting time over any of them that lengthens the wait by a quarter or more in some method. An untested one may still be the slowest. A rate is along that one way, and counts no time in any minimum but the start. A hop's end may fall further. A single hop may be undone, so these aren't the activation energies of diffusion. Climbing-image nudged elastic bands (NEBs) ran towards the likeliest neighbouring minima. A saddle was sought at each hump, and any that converged was relaxed down both sides, until saddles, or NEBs with no hump, joined the two ends, or a few rounds had run. The lowest hops found are given, with each sort of end in turn. Rates are from harmonic transition-state theory with quantum modes and no thermal expansion, times Skodje and Truhlar's tunnelling factor for a parabolic barrier. A prefactor is one saddle's rate divided by exp(−barrier/kT), so it includes the zero-point energy, which the barrier leaves out. Every method's rate has r²SCAN's prefactor, in which any other mode within 15 cm⁻¹ of zero counts as 15. The modes are the whole cell's, at the lower cutoff. Structures and charges are r²SCAN's. A metal counts as bonded to O and to H within 2.65 and 2.45 Å for In and 2.6 and 2.3 Å for Ta. A bond to O is broken or made if it passes that by 0.15 Å on both sides. Coordinates are in Å from the O, the vacant site, the H or the middle of two H.", "film's_making": "The film is modelled by 6 cubic and periodic cells of 160 atoms, with no surface and no hydrogen of their own. They're fully oxidised (In at +3, Ta at +5), so no cation dopes them, and they have no carriers. A learned potential cooled each from a melt, at 30 K/ps from 1,900 to 700 K, at no pressure. Its cations began mixed at random, and cells so small can't show whether they would separate. r²SCAN relaxed the cells to zero pressure, though a cube keeps a shear stress, mostly of 1 to 2 GPa, and aged them: it put a vacancy (neutral, and +2) or a proton at each O, or a hydride beside each metal atom, relaxed, undid that and relaxed again, and kept forms that were over 0.04 eV lower with no O–O or metal–metal bond. A wider search can still find lower ones. A sputtered or ALD film isn't made so, and its structure may differ.", "known_errors": "A random sample of defects was repeated, across some tens of amorphous oxides of In or Sn with various other cations. At the same structures, 55 r²SCAN barriers differed in VASP by 0.04 eV (root mean square; 5% of their mean). Against the RPA at the same structures, 227 barriers differed by 14% of their mean in r²SCAN, 8% in HSE06, 7% in DD-PBE0 and 18% in HISS (root mean squares). On average r²SCAN's were 7% lower, and HISS's 7% higher. The following tests are of the same methods in amorphous In–Ga–Zn oxides, and not in this film. At 34 sites r²SCAN's search was repeated with twice the effort and another seed. Of their 50 lowest barriers, 37 stayed within 0.05 eV. The rest moved by a median of 24%, and three several-fold, mostly as the defect began in another form. At the full cutoff and with opposite finite differences, 12 hops' r²SCAN prefactors moved by 0.08 of a decade (root mean square; 20%), but the harmonic approximation itself wasn't tested. Converged again in cells eight times as large, in r²SCAN at the lower cutoff, 61 barriers moved by 0.10 eV (root mean square; 12% of their mean), and most where the defect rearranges the film widely. Nine more had saddles whose filled level lay over r²SCAN's conduction edge or within 0.3 eV of it, and at least four of those ionised. Even with their electrons kept at the defect, the nine fell by 25% on average (17% in HSE06 at those structures), and two by over 75%. ", "lab_check": "Nothing that this method gives for defects in this film has been checked against measurements. Against six measured amorphous oxides with Sn or Mg, HSE06's gaps were on average 31% too narrow, and HISS's and DD-PBE0's 12 and 15% off (root mean squares). What follows is of the same method in oxides of In, Ga and Zn alone. We found no measurement of single hops in a film, or of H⁻'s, so only H⁺'s long-range diffusion was tested. For H⁺ in crystalline In₂O₃, HSE06's diffusivity at 450 °C was 6 times the measured one, within our bar of 30 times, but its activation energy was 44% (0.21 eV) too high, which misses our bar of 25%. In amorphous InGaZnO₄, HSE06's diffusivity (a geometric mean of eight cells) was off from four measured ones by a factor of 12 (from the logarithms' root mean square), within the bar of 30, being about 12 times too low at 100 °C and 19 times too high at 400. Its activation energy was 54% (0.44 eV) over the slope through those four, which misses the bar of 25%, and the other methods' were 46 to 68% over. The search was widened after the first comparison, in which HSE06 had a factor of 14 and 61%. The four are from one study, by way of a later paper's figure, of films rich in H whose ratio we took to be 1:1:1, and don't lie on one line: deuterium's slope up to 200 °C is 0.89 eV, and H's from 300 °C is 1.29. In crystalline ZnO, where we set no bar as measured slopes disagree, HSE06's diffusivity at 300 °C was about 85 times two measured ones, which traps may lower. Models of films' anneals and transistors' drift that were built on like calculations have missed their tests against measurements.", "cell": {"atoms": "In50 Ta10 O100", "side_Å": 12.8, "film's_density_g/cm³": 7.25}, "site": "cell 4, site 99, an O that was chosen at random, apart from its cell's others", "charges": [{"charge": "+1", "start": {"hydrogen_is": "a hydroxyl", "hydrogen": [{"nearest_O_Å": 0.974, "next_O_Å": 2.04, "between_those_O_Å": 3.0, "nearest_O's_metals": "In at 2.16 Å (6 O), Ta at 2.21 Å (6 O), In at 2.54 Å (6 O)", "Bader_charge_e": 0.57}]}, "search": "16 relaxations at neighbouring places, 23 NEBs and 33 saddles", "hops": [{"hop": "the proton moves to another O", "saddles_on_the_way": 1, "H_moves_Å": [1.29], "film's_change": {"furthest_move": "O by 0.35 Å"}, "saddle": {"its_unstable_mode_moves_most": "H", "hydrogen": [{"nearest_O_Å": 1.207, "next_O_Å": 1.26, "between_those_O_Å": 2.46, "nearest_O's_metals": "In at 2.17 Å (5 O), In at 2.25 Å (6 O), In at 2.64 Å (5 O)", "Bader_charge_e": 0.6}], "atoms_within_3.5_Å_of_the_moving_H_xyz": "H 0.00 0.00 0.00; O 0.78 -0.26 -0.89; O -0.60 0.36 1.05; In 2.11 -0.44 0.82; O -1.60 -1.81 0.46; In -0.86 1.74 -1.69; Ta -0.94 -1.37 2.26; O 0.22 2.82 -0.14; In 0.11 2.13 1.96; O 0.96 -1.27 2.42; In -2.89 -0.07 0.25; O 2.13 1.69 1.19; In 0.94 -2.36 -1.69; O -2.58 1.78 -0.54; O 1.32 -3.00 0.35; O -1.52 0.17 -2.96", "imaginary_wavenumber_cm⁻¹": 1032}, "end": {"hydrogen_is": "a hydroxyl", "hydrogen": [{"nearest_O_Å": 0.988, "next_O_Å": 1.98, "between_those_O_Å": 2.92, "nearest_O's_metals": "In at 2.19 Å (5 O), In at 2.22 Å (6 O)", "Bader_charge_e": 0.61}]}, "end_over_the_start_eV": {"r²SCAN": 0.21, "HSE06": 0.11, "DD-PBE0": 0.11, "HISS": 0.01, "HSE06, relaxed": 0.11}, "barrier_eV": {"r²SCAN": 0.41, "HSE06": 0.37, "DD-PBE0": 0.37, "HISS": 0.36, "HSE06, relaxed": 0.38}, "barrier's_range_across_methods": {"eV": 0.05, "percent_of_their_mean": 12}, "repeats": [{"method": "Exact exchange with RPA correlation in our DFT code, on r²SCAN's orbitals, with a screening cutoff of 200 eV and at the same k-point and structures. The program warns of so coarse a mesh, but in one InGaZnO₄ cell a 2×2×2 one moved a level and two barriers by under 0.01 eV (about 1% of a barrier).", "barrier_eV": 0.47}], "zero-point_change_eV": -0.12, "rates": {"100 °C": {"prefactor_THz": 210.0, "log10_of_the_rate_per_second": {"r²SCAN": 8.8, "HSE06": 9.4, "DD-PBE0": 9.3, "HISS": 9.4, "HSE06, relaxed": 9.2}, "range_in_decades": 0.6, "H's_rate_over_D's": 4.8}, "250 °C": {"prefactor_THz": 61.0, "log10_of_the_rate_per_second": {"r²SCAN": 9.8, "HSE06": 10.2, "DD-PBE0": 10.2, "HISS": 10.3, "HSE06, relaxed": 10.2}, "range_in_decades": 0.4, "H's_rate_over_D's": 3.1}, "400 °C": {"prefactor_THz": 32.0, "log10_of_the_rate_per_second": {"r²SCAN": 10.4, "HSE06": 10.7, "DD-PBE0": 10.7, "HISS": 10.8, "HSE06, relaxed": 10.7}, "range_in_decades": 0.3, "H's_rate_over_D's": 2.5}}}, {"hop": "the proton moves to another O", "saddles_on_the_way": 1, "H_moves_Å": [1.88], "film's_change": {"furthest_move": "O by 0.36 Å", "bonds_made": "1 In–O"}, "saddle": {"its_unstable_mode_moves_most": "H", "hydrogen": [{"nearest_O_Å": 1.153, "next_O_Å": 1.27, "between_those_O_Å": 2.29, "nearest_O's_metals": "Ta at 2.15 Å (6 O), In at 2.16 Å (5 O), In at 2.32 Å (7 O)", "Bader_charge_e": 0.6}], "atoms_within_3.5_Å_of_the_moving_H_xyz": "H 0.00 0.00 0.00; O 0.48 0.75 0.73; O -0.74 -1.03 -0.03; Ta -0.18 -0.85 2.01; In -2.32 0.47 -0.14; O 1.77 0.30 -1.68; In 2.64 0.01 0.38; O -2.08 0.11 1.95; In 0.05 2.02 -2.03; O 1.69 -0.86 2.23; O -1.70 2.24 -0.91; O 2.08 -2.23 -0.08; In 0.92 2.70 1.55; In 1.75 -1.80 -2.23; In -1.93 -2.57 -1.22; O -2.79 -0.73 -1.88; O -0.48 -2.70 2.13; O 1.03 3.28 -0.55", "imaginary_wavenumber_cm⁻¹": 951}, "end": {"hydrogen_is": "a hydroxyl", "hydrogen": [{"nearest_O_Å": 0.969, "next_O_Å": 2.22, "between_those_O_Å": 2.46, "nearest_O's_metals": "In at 2.22 Å (5 O), Ta at 2.23 Å (6 O), In at 2.28 Å (7 O)", "Bader_charge_e": 0.57}]}, "end_over_the_start_eV": {"r²SCAN": -0.28, "HSE06": -0.24, "DD-PBE0": -0.24, "HISS": -0.24, "HSE06, relaxed": -0.23}, "barrier_eV": {"r²SCAN": 0.45, "HSE06": 0.54, "DD-PBE0": 0.54, "HISS": 0.67, "HSE06, relaxed": 0.53}, "barrier's_range_across_methods": {"eV": 0.21, "percent_of_their_mean": 39}, "zero-point_change_eV": -0.15, "rates": {"100 °C": {"prefactor_THz": 600.0, "log10_of_the_rate_per_second": {"r²SCAN": 8.6, "HSE06": 7.5, "DD-PBE0": 7.5, "HISS": 5.8, "HSE06, relaxed": 7.6}, "range_in_decades": 2.8, "H's_rate_over_D's": 5.0}, "250 °C": {"prefactor_THz": 150.0, "log10_of_the_rate_per_second": {"r²SCAN": 9.8, "HSE06": 9.0, "DD-PBE0": 9.0, "HISS": 7.8, "HSE06, relaxed": 9.0}, "range_in_decades": 2.0, "H's_rate_over_D's": 3.1}, "400 °C": {"prefactor_THz": 73.0, "log10_of_the_rate_per_second": {"r²SCAN": 10.5, "HSE06": 9.9, "DD-PBE0": 9.8, "HISS": 8.9, "HSE06, relaxed": 9.9}, "range_in_decades": 1.6, "H's_rate_over_D's": 2.4}}}, {"hop": "the proton moves to another O", "saddles_on_the_way": 3, "at_the_highest": "H turns on its O", "H_moves_Å": [3.43], "film's_change": {"furthest_move": "In by 0.73 Å", "move_over_0.5_Å": "1 In", "bonds_broken": "1 In–O", "bonds_made": "3 In–O"}, "saddle": {"its_unstable_mode_moves_most": "H", "hydrogen": [{"nearest_O_Å": 0.975, "next_O_Å": 2.17, "between_those_O_Å": 2.73, "nearest_O's_metals": "Ta at 2.18 Å (6 O), In at 2.21 Å (8 O)", "Bader_charge_e": 0.54}], "atoms_within_3.5_Å_of_the_moving_H_xyz": "H 0.00 0.00 0.00; O 0.10 -0.16 -0.96; In 1.04 1.81 -0.60; O -0.80 1.95 0.53; O -0.37 -1.56 1.52; O 1.61 0.86 1.27; Ta -0.22 -2.23 -0.34; O -2.16 -1.28 -0.19; In -2.39 0.57 0.92; O 1.67 -2.16 -0.26; In 1.14 -0.84 2.74; In -2.23 -0.82 -2.29; O -0.75 -2.38 -2.18; O 2.92 0.92 -1.45", "imaginary_wavenumber_cm⁻¹": 182}, "end": {"hydrogen_is": "a hydroxyl", "hydrogen": [{"nearest_O_Å": 0.973, "next_O_Å": 2.04, "between_those_O_Å": 2.99, "nearest_O's_metals": "In at 2.09 Å (5 O), In at 2.19 Å (6 O), In at 2.65 Å (7 O)", "Bader_charge_e": 0.57}]}, "end_over_the_start_eV": {"r²SCAN": -0.08, "HSE06": -0.02, "DD-PBE0": -0.02, "HISS": 0.06, "HSE06, relaxed": -0.02}, "barrier_eV": {"r²SCAN": 0.55, "HSE06": 0.6, "DD-PBE0": 0.6, "HISS": 0.68, "HSE06, relaxed": 0.6}, "barrier's_range_across_methods": {"eV": 0.13, "percent_of_their_mean": 22}, "zero-point_change_eV": -0.04, "rates": {"100 °C": {"prefactor_THz": 29.0, "log10_of_the_rate_per_second": {"r²SCAN": 6.0, "HSE06": 5.4, "DD-PBE0": 5.4, "HISS": 4.2, "HSE06, relaxed": 5.3}, "range_in_decades": 1.8, "H's_rate_over_D's": 1.2}, "250 °C": {"prefactor_THz": 26.0, "log10_of_the_rate_per_second": {"r²SCAN": 8.1, "HSE06": 7.6, "DD-PBE0": 7.6, "HISS": 6.8, "HSE06, relaxed": 7.6}, "range_in_decades": 1.3, "H's_rate_over_D's": 1.2}, "400 °C": {"prefactor_THz": 25.0, "log10_of_the_rate_per_second": {"r²SCAN": 9.3, "HSE06": 8.9, "DD-PBE0": 8.9, "HISS": 8.3, "HSE06, relaxed": 8.9}, "range_in_decades": 1.0, "H's_rate_over_D's": 1.2}}}]}, {"charge": "−1", "start": {"hydrogen_is": "H on metal", "hydrogen": [{"nearest_O_Å": 2.271, "its_metals": "In at 1.83 Å (6 O), Ta at 1.95 Å (6 O)", "Bader_charge_e": -0.44}]}, "search": "22 relaxations at neighbouring places, 12 NEBs and 15 saddles", "ionising": "It can give electrons to the conduction band, as it becomes a hydroxyl. In r²SCAN the lowest such way found has its top 0.83 eV over the start. That is only an upper bound, and has no rate, since the band lies well over its true edge at this k-point. That way is lower than any hop that was found at this charge, so in r²SCAN it would probably ionise first.", "hops": [{"hop": "H moves among the metals", "saddles_on_the_way": 1, "H_moves_Å": [1.98], "film's_change": {"furthest_move": "O by 1.33 Å", "move_over_0.5_Å": "2 O", "bonds_broken": "4 In–O", "bonds_made": "2 In–O"}, "saddle": {"its_unstable_mode_moves_most": "H", "hydrogen": [{"nearest_O_Å": 2.032, "its_metals": "Ta at 1.80 Å (6 O), In at 2.10 Å (6 O), In at 2.40 Å (5 O)", "Bader_charge_e": -0.47}], "atoms_within_3.5_Å_of_the_moving_H_xyz": "H 0.00 0.00 0.00; Ta 0.91 1.47 0.50; O -0.33 -1.94 -0.52; In -1.97 0.13 -0.70; O 1.96 0.36 -0.81; O -1.28 1.48 0.92; In 0.81 -0.87 -2.08; O 0.86 0.66 2.31; In 0.34 -2.18 1.55; O -0.87 0.44 -2.56; O 0.32 2.67 -0.93; O -1.58 -1.23 2.10; In -1.19 0.67 2.91", "imaginary_wavenumber_cm⁻¹": 136}, "end": {"hydrogen_is": "H on metal", "hydrogen": [{"nearest_O_Å": 2.162, "its_metals": "Ta at 1.87 Å (6 O), In at 1.88 Å (5 O), In at 2.20 Å (5 O)", "Bader_charge_e": -0.48}]}, "end_over_the_start_eV": {"r²SCAN": 0.77, "HSE06": 0.66, "DD-PBE0": 0.66, "HISS": 0.63, "HSE06, relaxed": 0.65}, "barrier_eV": {"r²SCAN": 0.95, "HSE06": 0.9, "DD-PBE0": 0.91, "HISS": 0.96, "HSE06, relaxed": 0.89}, "barrier's_range_across_methods": {"eV": 0.07, "percent_of_their_mean": 8}, "repeats": [{"method": "Exact exchange with RPA correlation in our DFT code, on r²SCAN's orbitals, with a screening cutoff of 200 eV and at the same k-point and structures. The program warns of so coarse a mesh, but in one InGaZnO₄ cell a 2×2×2 one moved a level and two barriers by under 0.01 eV (about 1% of a barrier).", "barrier_eV": 0.91}], "zero-point_change_eV": 0.02, "rates": {"100 °C": {"prefactor_THz": 3.5, "log10_of_the_rate_per_second": {"r²SCAN": -0.3, "HSE06": 0.4, "DD-PBE0": 0.3, "HISS": -0.5, "HSE06, relaxed": 0.5}, "range_in_decades": 0.9, "H's_rate_over_D's": 0.9}, "250 °C": {"prefactor_THz": 4.3, "log10_of_the_rate_per_second": {"r²SCAN": 3.5, "HSE06": 3.9, "DD-PBE0": 3.9, "HISS": 3.4, "HSE06, relaxed": 4.0}, "range_in_decades": 0.7, "H's_rate_over_D's": 1.0}, "400 °C": {"prefactor_THz": 4.7, "log10_of_the_rate_per_second": {"r²SCAN": 5.6, "HSE06": 5.9, "DD-PBE0": 5.9, "HISS": 5.5, "HSE06, relaxed": 6.0}, "range_in_decades": 0.5, "H's_rate_over_D's": 1.0}}}]}], "note_on_the_runs": "A run of rough relaxations has up to four, with the time of all and the steps of the longest.", "run_times": ["rough r²SCAN relaxations of a search, in our DFT code, 10 runs (161 atoms): 407 to 2,448 s each on 4 vCPUs (AMD EPYC, AMD EPYC 9755, Intel Xeon).", "rough r²SCAN bands, with their saddles and descents, in our DFT code, 35 runs (161 atoms): 555 to 5,061 s each on 4 vCPUs (AMD EPYC, AMD EPYC 9755, Intel Xeon).", "r²SCAN saddle search and single point, in our DFT code, 5 runs (161 atoms): 332 to 1,141 s each on 8 vCPUs (AMD EPYC, Intel Xeon).", "single points in HSE06, DD-PBE0, HISS, with the search for lower states, in our DFT code, 8 runs (161 atoms): 808 to 1,964 s each on 16 vCPUs (AMD EPYC, Intel Xeon).", "HSE06 saddle search and single point, in our DFT code, 4 runs (161 atoms): 879 to 1,541 s each on 16 vCPUs (AMD EPYC, Intel Xeon).", "r²SCAN relaxation and single point, in our DFT code, 4 runs (161 atoms): 284 to 381 s each on 8 vCPUs (AMD EPYC).", "HSE06 relaxation and single point, in our DFT code, 4 runs (161 atoms): 552 to 1,147 s each on 16 vCPUs (AMD EPYC, Intel Xeon).", "the whole cell's rough r²SCAN force constants, by finite differences, in our DFT code, 7 runs (161 atoms): 179 to 234 s each on one H100.", "single point with r²SCAN, then the RPA, in our DFT code, 4 runs (161 atoms): 94 to 101 s each on one H100.", "single points in r²SCAN, HSE06, DD-PBE0, HISS, with the search for lower states, in our DFT code, 2 runs (161 atoms): 50 to 70 s each on one H100."]}